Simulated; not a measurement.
{"formula": "Ta3TeBr7", "space_group": "Cm", "property": "orbital make-up of the electronic states", "method": {"name": "r²SCAN+rVV10, with Löwdin's projections of the states", "program": "our DFT code", "known_error": "In our tests on 61 crystals, our DFT code and VASP agreed within 0.05 eV on a centre and 1 point on a share nine times in ten, but another choice of orbitals often changes a share by 10 to 60% of itself, and typically moves a centre by 0.1 eV, or by 0.3 for an early metal's d and 0.7 for a metal's p."}, "notes": ["Our DFT code projects the states on free atoms' orbitals, made orthogonal by Löwdin's method, and our own script averages over energy, so counts and shares are approximate.", "A shell's centre is the mean energy of the middle 80% of its filled states, over all its element's atoms, and its marks are the means around their 10% and 90% points. Its count includes its share of the bonds, so a formally empty shell has one too.", "Energies are from the valence-band top, and states are counted down to −17 eV. A shell may have gaps between its marks, so its centre is a mean and needn't be a level. Weight in a distant band can pull a mark far out, and the centre too.", "The shares of the highest filled and the lowest empty state are means over any states that are degenerate with them. Those within 0.3 eV can differ, since a flatter band nearby can outweigh that state.", "The rest of the states lies in shells that aren't named, such as most elements' outer s, or in no orbital, as between the atoms. Most metals' empty p shells aren't projected on, so their neighbours' counts and shares take in part of that weight.", "These states are calculated without spin–orbit coupling, which would split Br 4p, Ta 5d and Te 5p."], "caution": "The crystal's structure or ground state is in some doubt; see the notes after the results.", "structure": {"cell": {"a": 12.409, "b": 7.155, "c": 8.964, "beta": 131.32}, "sites": [["Ta", "2a", 0, 0, 0], ["Ta", "4b", 0.204, 0.2022, 0.0029], ["Te", "2a", 0.9869, 0, 0.687], ["Br", "2a", 0.4247, 0, 0.2594], ["Br", "2a", 0.5371, 0, 0.7972], ["Br", "2a", 0.9025, 0, 0.2085], ["Br", "4b", 0.1704, 0.2509, 0.253], ["Br", "4b", 0.2882, 0.2475, 0.796]], "relaxed_in": "r²SCAN+rVV10", "starting_structure": "a calculated one from the Alexandria database"}, "values": {"filled_shells": {"Ta 5d": {"electrons_per_atom": 3.9, "centre_eV": -2.6, "lower_mark_eV": null, "upper_mark_eV": -0.1}, "Te 5s": {"electrons_per_atom": 1.8, "centre_eV": -10.88, "lower_mark_eV": -11.1, "upper_mark_eV": -6.3}, "Te 5p": {"electrons_per_atom": 4.1, "centre_eV": -2.44, "lower_mark_eV": -4.9, "upper_mark_eV": -0.9}, "Br 4p": {"electrons_per_atom": 5.2, "centre_eV": -4.0, "lower_mark_eV": -5.7, "upper_mark_eV": -2.2}}, "shares_within_0.3_eV_of_the_valence_band_top_percent": {"Ta 5d": 80, "Br 4p": 10, "Te 5p": 7, "the rest": 3}, "shares_within_0.3_eV_of_the_conduction_band_bottom_percent": {"Ta 5d": 71, "Br 4p": 23, "Te 5p": 2, "the rest": 4}, "shares_of_the_highest_filled_state_percent": {"Ta 5d": 78, "Br 4p": 13, "Te 5p": 6, "the rest": 3}, "shares_of_the_lowest_empty_state_percent": {"Ta 5d": 72, "Br 4p": 22, "Te 5p": 1, "the rest": 5}}, "ground_state": {"method": "r²SCAN+rVV10", "program": "our DFT code", "energy_above_hull_meV_per_atom": 0, "magnetic_order": "none"}, "repeats": [{"of": "the analysis of the shells", "report": ["Where the record gives no value, any figure that this repeat has for it isn't a value either.", "Our own script projected VASP's r²SCAN+rVV10 states of our DFT code's structure on free atoms' orbitals, made orthogonal by Löwdin's method, so counts and shares are approximate.", "Filled states per atom, of the shells that this analysis covers, with their centre, and in brackets their mean energies around the 10% and the 90% mark: Ta 5d, 3.9 electrons at −2.59 eV (−7.95 to −0.10); Te 5s, 1.8 electrons at −10.87 eV (−11.09 to −6.23); Te 5p, 4.1 electrons at −2.44 eV (−4.94 to −0.94); Br 4p, 5.3 electrons at −4.00 eV (−5.75 to −2.23).", "Energies are from the valence-band top, and states are counted down to −17 eV. A shell may have gaps between its marks, and a little weight in a distant band can pull either one far out."]}, {"of": "the analysis of the band edges", "report": ["Where the record gives no value, any figure that this repeat has for it isn't a value either.", "Our own script projected VASP's r²SCAN+rVV10 states of our DFT code's structure on free atoms' orbitals, made orthogonal by Löwdin's method, so counts and shares are approximate.", "States within 0.3 eV of the valence-band top: 81% Ta 5d, 10% Br 4p, 7% Te 5p and 3% in other orbitals. The highest filled state itself is 78% Ta 5d, 13% Br 4p, 6% Te 5p and 3% in other orbitals.", "States within 0.3 eV of the conduction-band bottom: 71% Ta 5d, 23% Br 4p, 2% Te 5p and 4% in other orbitals. The lowest empty state itself is 72% Ta 5d, 22% Br 4p, 1% Te 5p and 5% in other orbitals.", "The analysis covers only Ta 5d, Te 5s, Te 5p and Br 4p, so any other shell, such as the s of Ta, counts among the other orbitals, however large its part."]}], "notes_on_the_results": {"notes": ["Part of Ta 5d lies far down, among the s bands, which pull its lower mark down to −8.0 eV, so that isn't given as a value.", "The remaining notes are on the crystal's structure and ground state.", "At its size, the gap in r²SCAN+rVV10 is typically 20 to 40% too narrow, by our tests, and can be under half the real one."]}, "run_times": {"this_property": ["Our DFT code, r²SCAN+rVV10 single point with density of states (11 atoms, 5×5×5 k-mesh, 10×10×10 k-mesh for the density of states): 94 s on 16 vCPUs (Intel Xeon)."]}}